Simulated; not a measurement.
{"formula": "Th4NpS10", "space_group": "I4/m", "property": "magnetic ordering temperature, exchange couplings and magnons", "method": {"name": "r²SCAN fit to collinear orders' energies, with a classical Monte Carlo", "program": "The DFT code and UppASD 6.0.2", "known_error": "Our tests had too few crystals with such spins to give its error."}, "notes": ["These values belong to the calculated collinear order, which may well not be the real one, and another order would have others.", "The couplings are from the energies of collinear orders, with the relaxed crystal held. 6 runs were made, in cells of up to 30 atoms. The k-meshes have 16 to 18 points.", "The Curie–Weiss temperature is much rougher than an ordering temperature, and can have the wrong sign where couplings compete.", "With the same couplings, quantum spins S would have mean-field and Curie–Weiss temperatures (S + 1)/S times as large as these classical ones.", "The remaining notes are on the crystal's structure and ground state.", "A partly filled 5f shell has several states in r²SCAN, and a calculation can end in one that is up to 0.1 eV per atom above the lowest, with another gap and another ranking of the magnetic orders.", "The ground state's moments on neptunium are the spins alone, without the orbital moments that spin–orbit coupling brings. The real moments on neptunium, and their order, may be quite different, or they may vanish.", "r²SCAN puts the filled 5f levels of neptunium too high and the empty ones too low, so the real gap may be much wider than r²SCAN's.", "With spin–orbit coupling a gap in r²SCAN is usually too narrow, so it needn't be nearer the real one than the gap without.", "r²SCAN can choose the wrong magnetic order, or give one to a crystal that really has none."], "caution": "Some of these results are doubtful; see the notes after them.", "values": {"neel_temperature_K": null}, "structure": {"cell": {"a": 10.505, "c": 6.647}, "sites": [["Th", "8h", 0.201, 0.3999, 0], ["Np", "2a", 0, 0, 0], ["S", "4d", 0, 0.5, 0.25], ["S", "16i", 0.0991, 0.1969, 0.246]], "relaxed_in": "r²SCAN", "starting_structure": "a calculated one from the Alexandria database"}, "ground_state": {"method": "r²SCAN", "program": "dft", "energy_above_hull_meV_per_atom": 9, "magnetic_order": "antiferromagnetic"}, "notes_on_the_results": {"notes": ["Because of the f moments of Np, none of the figures below is given as a value.", "They are fitted to E = −Σ J e·e over pairs of unit vectors, so a positive J favours parallel spins. There are 2 couplings, out to 8.1 Å, which take in those of longer bonds. The fit misses the energies by 0.00 meV per spin, where those energies span 1.6 meV per spin. The spins are Np 3.0 μB, by the orders' net moments. Spin–orbit coupling is left out, and the functional describes the f moments of Np badly, so what follows may be far from the truth.", "The chief couplings in meV, each with the first atom's number of such neighbours and how their spins lie: Np–Np −0.68 (2 at 6.65 Å, opposed), +0.05 (8 at 8.14 Å, half opposed).", "All of one atom's couplings add up to: Np +1.36 meV. In such a sum each counts as positive where it favours this order. In the model, parallel spins lie 1.2 meV per spin above this order, with the structure held.", "Cooled in UppASD, the model ends in a spiral or canted state, under 0.01 meV per spin below this order. That gain is 0.7% of the cooled state's energy. In that state the Np–Np pairs at 8.14 Å that are opposed in this order have a mean cosine of 0.00, and the Np–Np pairs at 8.14 Å that are parallel in this order have a mean cosine of +0.06.", "In a classical Monte Carlo (UppASD) the cooled state orders at 0.64 K, against 5.3 K in mean field. That state isn't the collinear order that was calculated. In two directions or three the order has next to no stiffness against a slow twist, since its couplings are weak there, or cancel. The Monte Carlo's figure then rests on what little holds the order together, and on the shape of the sample that was simulated, so it isn't given as a value. Whether and where the real crystal orders would also depend on quantum fluctuations and on the anisotropy, which is left out. The Curie–Weiss temperature is −3.7 K for these classical spins."]}, "run_times": {"this_property": ["r²SCAN single point, 4 runs (30 atoms, spin-polarised): from 21 s (16 k-points) to 96 s (18 k-points) on 16 vCPUs, summing to 3.3 min.", "r²SCAN single point, 2 runs (30 atoms, 16 k-points, spin-polarised): 1.9 to 2.3 min each on 4 vCPUs (Intel Xeon).", "UppASD, classical Heisenberg Monte Carlo temperature scan with the model's ground state (2 spins and 10 couplings per cell, supercells of some thousands of spins): 69 s on 16 vCPUs (AMD EPYC).", "Together these used 88 vCPU-minutes."]}}